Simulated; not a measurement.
{"material": "amorphous Mo₅₀Si₃₂Ta₁₈", "nominal_atomic_percent": {"Mo": 50.0, "Si": 32.0, "Ta": 18.0}, "how_its_cells_were_made": "The learned potential PET-MAD-S 1.6 cooled 6 melts of about 100 atoms (starting temperature 2600 to 2900 K) at 29 to 32 K/ps, with its pressure corrected to DFT's, to 45% of their starting temperature, and then to 300 K in a few ps. VASP, in r²SCAN at one k-point, without spin, then relaxed each glass's atoms and volume at 0 K. So fast a quench leaves more disorder than a real glass has, and the composition may really crystallise or unmix.", "cell": "Number 2 of 6. One cell's values scatter about the glass's.", "atoms_in_the_cell": {"Mo": 50, "Si": 32, "Ta": 18}, "structure": {"method": "A learned potential's quench, relaxed in r²SCAN by VASP.", "cubic_cell_side_angstrom": 11.557, "positions_angstrom": {"Mo": [[5.73, 8.22, 5.92], [6.1, 4.05, 8.71], [5.92, 8.0, 11.36], [8.47, 8.3, 6.03], [7.55, 7.25, 8.87], [2.17, 2.07, 1.75], [10.93, 3.59, 7.95], [9.71, 3.51, 2.9], [6.65, 11.53, 2.96], [0.6, 11.12, 2.42], [2.73, 11.05, 0.64], [10.22, 8.45, 3.48], [3.23, 8.67, 11.27], [1.65, 5.79, 7.96], [11.49, 4.61, 0.81], [9.74, 5.51, 4.76], [3.1, 9.67, 4.86], [1.23, 6.95, 10.77], [3.32, 7.05, 3.72], [7.91, 1.82, 4.64], [4.2, 3.69, 11.19], [4.85, 6.2, 7.33], [4.65, 0.93, 5.46], [10.13, 6.23, 7.24], [10.83, 2.43, 5.39], [7.41, 11.04, 5.98], [6.53, 4.9, 11.19], [5.01, 8.6, 9.04], [4.96, 1.37, 1.12], [10.51, 7.67, 0.64], [4.0, 6.49, 1.0], [8.75, 5.73, 1.79], [4.45, 4.29, 2.73], [7.25, 0.23, 8.88], [9.87, 0.02, 10.08], [0.41, 9.66, 10.09], [1.96, 2.42, 9.0], [11.14, 2.78, 10.28], [7.68, 0.21, 0.33], [7.21, 4.35, 3.83], [5.47, 8.47, 2.92], [1.62, 6.9, 1.83], [7.32, 5.82, 6.36], [3.73, 0.06, 3.05], [9.28, 0.24, 2.94], [7.43, 2.62, 1.59], [8.4, 3.61, 6.58], [8.58, 2.69, 9.74], [2.04, 2.79, 6.42], [10.21, 10.94, 5.36]], "Si": [[8.11, 9.74, 3.99], [9.17, 3.89, 0.24], [6.24, 2.09, 10.55], [0.65, 9.65, 4.4], [8.44, 4.92, 8.63], [9.74, 8.41, 10.05], [2.49, 8.15, 8.89], [0.07, 7.73, 8.53], [3.21, 2.59, 4.11], [8.17, 7.0, 11.3], [0.3, 4.73, 5.99], [5.3, 10.26, 1.2], [2.67, 0.4, 6.99], [2.92, 9.14, 2.38], [5.4, 5.96, 4.59], [2.39, 4.55, 1.15], [0.95, 9.14, 0.93], [6.24, 6.09, 1.99], [7.07, 9.42, 7.8], [11.54, 1.88, 2.99], [11.02, 6.14, 2.75], [3.63, 4.14, 8.02], [0.85, 0.66, 10.77], [10.83, 8.46, 6.09], [5.46, 10.28, 4.65], [1.61, 4.5, 10.31], [3.07, 7.7, 6.37], [3.32, 1.39, 10.77], [7.59, 9.68, 10.24], [6.68, 1.74, 6.98], [10.19, 10.34, 0.89], [5.67, 2.27, 3.47]], "Ta": [[1.38, 0.67, 4.79], [2.99, 5.1, 5.48], [4.17, 6.1, 9.9], [4.79, 10.52, 7.26], [4.54, 1.69, 8.42], [1.28, 9.71, 7.03], [5.18, 11.06, 10.38], [1.1, 4.19, 3.55], [10.39, 5.68, 10.1], [9.66, 9.89, 8.02], [7.65, 7.19, 3.82], [0.24, 0.61, 8.01], [7.95, 9.12, 1.46], [9.19, 1.2, 7.33], [0.89, 7.01, 4.88], [2.68, 10.87, 9.29], [10.2, 1.52, 0.8], [5.32, 3.58, 5.87]]}}, "density": {"method": "The volume that VASP's r²SCAN gave after the learned potential's quench.", "known_error": "Against 31 measured amorphous metals it was 3% high on average, and its root-mean-square error in a change was 9%.", "g_per_cm3": 9.63}, "resistivity": {"method": "Calculated by the Kubo–Greenwood formula, in r²SCAN without spin, by our plane-wave PAW DFT code, at 500 eV on a shifted 3×3×3 mesh. The formula's delta function is broadened to a half-width of 0.1 eV at 1/e of its height. The conductivity is averaged over the axes. The structure is VASP's relaxed one, with no thermal motion, so the temperature enters only by the Fermi function. Spin–orbit coupling, localisation beyond the cell, and a real sample's impurities, voids and surfaces are left out.", "known_error": "It narrowly missed our bar on 93 measured amorphous metals with under 40% of Mn, Fe and Co. It was about 10% low on average, and the root-mean-square error of the logarithm was 26% (32% among films), against 53% for one constant. By a split made afterwards, the 71 that are based on transition metals give 21% against 28%, with 83% of clearly different pairs in the right order, where our bar is 85%. All ten that measure over 300 µΩ cm came out at 0.4 to 0.7 of that. Only one of the 93 held nitrogen, and none was a boride or phosphide of an early transition metal.", "at_300_k_microohm_cm": 178.0, "at_other_broadenings_microohm_cm": {"0.05 eV": 181.0, "0.2 eV": 171.0, "0.4 eV": 157.0}, "notes_on_the_results": {"cautions": ["Among the checked alloys that were calculated at 100 to 200 µΩ cm, one constant did as well as this method (22%), so a small difference from another such alloy may not be real."]}}, "density_of_states": {"method": "Our sums over the same levels, in r²SCAN without spin, by our plane-wave PAW DFT code, each broadened by exp(−x²/s²) with s = 0.15 eV, and counting both spins.", "known_error": "It wasn't checked against measurements. A measured Sommerfeld coefficient is larger than the bare one, by the electrons' coupling to vibrations and spins.", "at_the_fermi_level_per_ev_and_atom": 0.56}, "run_times": ["r²SCAN ground state and Kubo–Greenwood sums in our DFT code (100 atoms): 192 s on 16 vCPUs (AMD EPYC)."]}